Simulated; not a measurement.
{"formula": "Sr2TaWO6", "space_group": "Fm-3m", "property": "effective masses", "method": {"name": "r²SCAN+U without spin–orbit coupling or phonons, as the bare bands' conductivity masses, averaged over each edge's carriers at 300 K", "program": "The DFT code and BoltzTraP2 26.3.1", "known_error": "We have no test on magnets, whose masses depend strongly on the functional and the U."}, "notes": ["The distance to the next band is the least at one k-point, among the states within 0.1 eV of the edge.", "The masses are averaged over magnetic domains.", "Spin–orbit coupling on its heavy atoms can change the masses markedly.", "The moments are held in their order, which a real crystal may have lost at 300 K. Another order, even of nearly the same energy, can halve or double a heavy mass.", "These masses can depend strongly on the U, and with the same U two codes differed by a quarter in one of our tests. Real carriers in such a crystal may hop as small polarons, which are left out.", "The remaining notes are on the crystal's structure and ground state.", "The gap in r²SCAN+U may be too narrow, but a U on Mo or W can also open a gap in a crystal that is really a metal.", "The magnetic orders were compared without spin–orbit coupling, which is strong on W, and can change which is lowest.", "r²SCAN+U can choose the wrong magnetic order, or give one to a crystal that really has none."], "caution": "The crystal's structure or ground state is in some doubt; see the notes after the results.", "structure": {"cell": {"a": 8.1}, "sites": [["Sr", "8c", 0.25, 0.25, 0.25], ["W", "4a", 0, 0, 0], ["Ta", "4b", 0.5, 0.5, 0.5], ["O", "24e", 0.2564, 0, 0]], "relaxed_in": "r²SCAN+U (U = 3 eV on W)", "starting_structure": "a guess, made by putting other elements into a known structure and scaling its cell"}, "values": {"electron_mass_mₑ": 0.62, "electron_density_of_states_mass_mₑ": 1.4, "effective_density_of_conduction_states_at_300_K_per_cm3": 4e+19, "distance_to_the_next_conduction_band_of_its_spin_eV": 0.86, "hole_mass_mₑ": 1.4, "hole_density_of_states_mass_mₑ": 2.9, "effective_density_of_valence_states_at_300_K_per_cm3": 1.3e+20, "distance_to_the_next_valence_band_of_its_spin_eV": 0.49}, "ground_state": {"method": "r²SCAN+U", "program": "dft", "energy_above_hull_meV_per_atom": 74, "magnetic_order": "antiferromagnetic"}, "notes_on_the_results": {"notes": ["The magnetic cell is twice as large as the crystal's primitive cell. That folds the bands, so the next band can be the same one, brought from another wavevector.", "The remaining notes are on the crystal's structure and ground state.", "The lowest calculated mixture of competing phases rests on the fitted energy of W, with which that metal's compounds are usually off by 0.1 eV for each of its atoms, and seldom by over 0.3. Alloys and other metal-rich compounds of W are left out in r²SCAN+U, and one of them might lower the mixture."]}, "run_times": {"this_property": ["r²SCAN+U single point with band energies, 6 runs (20 atoms, 150 k-points, spin-polarised): from 9 s (bands at 1 k-point) to 43 s (bands at 320 k-points) on 16 vCPUs (AMD EPYC), summing to 2.8 min.", "BoltzTraP2, band interpolation and Boltzmann transport (20 atoms, 6 bands, 403 irreducible k-points): 5 s on 4 vCPUs (AMD EPYC).", "Together these used 44 vCPU-minutes."]}}